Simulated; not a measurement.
{"material": "amorphous SiO₂/largely crystalline HfO₂ with an oxide layer of 50% Be and 50% Ce", "family": "dipole layers between amorphous silica and largely crystalline hafnia", "design": {"dopant": "Be", "codopant": "Ce", "share": 50}, "added_cations_1e14_per_cm2": {"Be": 3.63, "Ce": 3.63}, "method": "Learned potentials made this structure. NEP89 quenched the two films, and PET-MAD relaxed them, and then, with every mass set to 25 u, melted the middle of the stack at 5000 K, held it at 3200 K for 4.5 ps, cooled it to 1400 K in 9 ps and then to 100 K, and relaxed it. r²SCAN at 500 eV (PAW, Γ point, dipole correction) then relaxed it for up to 12 steps, towards 0.12 eV/Å. Atoms tagged 0 stayed where the potentials put them, and those tagged 2 moved as one body. The undoped stacks' and crystalline oxides' values were calculated beforehand in the DFT code, with the same PAW files. A threshold shift is the vacuum step of a blank, which is the same stack with a layer of HfO₂, less this stack's.", "check_against_measurements": "This method missed its check: for six elements, differences between mean shifts were 0.32 V off, where 0.25 was allowed and predicting no change gives 0.44. That supports a large change's direction, and not its size. The other quantities are unchecked. No measured shift was compared for Be. No measured shift was compared for Ce.", "limits": "There is no silicon channel, gate metal or fixed charge, and the layer was put at the interface by hand. The potentials have no explicit long-range electrostatics. PET-MAD's energies favour large dipoles more than r²SCAN's do, so it probably exaggerates differences between layers. The slab's free faces can set its gap. The melt's height is fixed by an assumed volume for each oxide, which the added thickness mostly repeats.", "note": "This is one small glass. Its step scatters from glass to glass by 0.6 to 1.2 V, depending on the layer, so only the mean of many is a prediction. A state's shares are as the DFT code divides it among the atoms, and another division would give other shares.", "zero_of_the_shifts": "The blank only adds HfO₂ to HfO₂, which should shift nothing, yet its vacuum step lies 0.26 ± 0.05 V from that of the stack with no layer, for an unknown cause. So the zero of these shifts is unsure by about that much, and those from the blank were mostly more negative than the measured ones.", "threshold_shift_of_all_cells_V": {"mean": -0.338, "standard_error": 0.061, "cells": 125, "mean_from_the_stack_with_no_layer": -0.088}, "r2SCAN": {"vacuum_step_hafnia_less_silica_eV": -1.954, "slab_gap_eV": 1.384, "highest_filled_state_shares": {"O": 0.93, "Si": 0.01, "Hf": 0.05, "Be": 0.0, "Ce": 0.0}, "lowest_empty_state_shares": {"O": 0.04, "Si": 0.0, "Hf": 0.0, "Be": 0.0, "Ce": 0.95}, "threshold_shift_V": 0.454, "largest_force_left_eV_per_angstrom": 0.08, "dopants": {"Be": {"effective_coordination_number": 3.21, "oxygen_bond_angstrom": 1.597, "share_of_its_oxygens_on_Si": 0.67, "share_of_its_oxygens_on_Hf": 0.5}, "Ce": {"effective_coordination_number": 4.69, "oxygen_bond_angstrom": 2.213, "share_of_its_oxygens_on_Si": 0.58, "share_of_its_oxygens_on_Hf": 0.37}}, "Si_O_Si_bridges": 37, "oxygens_on_one_Si": 22, "O_O_bonds": 0}, "structure_from_the_learned_potentials": {"cell_angstrom": [10.5, 10.5, 29.0], "elements": "O Si O O O O Si O O O Si O O O Si O O Si O Si O Si O O O Si O Si Si O Si Si O O O O Si O O O O O Si O O O O O Si Si Si Si O O O O O O O O Si O O Si Si Si O O Si O Si O O Hf O Hf Hf Hf Hf O Hf O Hf Hf O O Hf O Hf O Hf O Hf O O Hf O O O Hf O Hf O O O O O O O O O O Hf O O O O O O O O O O O Hf Hf Hf O Hf O O Hf O O O O Hf O Hf O Hf O O O O O O Be Ce O O Ce Ce Be Be O O Be O Ce O O O O", "tags": "01010000100110100100010101110100001000111101111011010101101111101001001111221122122112121211222211111221222112212122211112221221111212111222212111111111111111111111", "positions_angstrom": [[2.121, 7.28, 5.435], [6.266, 8.73, 10.161], [10.264, 1.556, 8.17], [9.563, 4.957, 14.361], [2.691, 8.242, 7.924], [8.355, 8.876, 6.99], [4.831, 10.38, 6.319], [0.05, 10.174, 6.209], [1.992, 0.811, 17.402], [6.27, 8.581, 8.558], [0.687, 0.964, 6.946], [1.361, 0.519, 12.334], [1.125, 2.331, 10.283], [10.127, 7.461, 5.806], [0.401, 1.664, 11.618], [0.096, 8.623, 8.222], [5.405, 4.219, 6.585], [6.253, 5.701, 10.118], [1.073, 3.748, 7.775], [0.381, 2.865, 8.929], [3.674, 9.359, 5.74], [9.042, 4.935, 10.353], [3.021, 3.514, 5.912], [7.51, 9.706, 10.561], [0.8, 4.905, 5.451], [6.149, 2.119, 16.78], [6.422, 8.959, 18.686], [8.081, 8.924, 18.944], [0.868, 6.426, 6.019], [8.731, 4.655, 11.916], [1.425, 3.586, 6.2], [3.498, 0.993, 8.541], [4.831, 1.484, 5.845], [4.603, 10.494, 7.911], [4.936, 9.286, 10.862], [6.742, 6.724, 6.828], [9.913, 8.779, 6.76], [4.023, 2.496, 8.143], [3.351, 0.84, 10.115], [2.831, 5.851, 13.397], [5.432, 7.255, 15.193], [0.757, 7.171, 12.593], [6.857, 8.356, 7.072], [6.449, 7.211, 10.725], [4.943, 4.515, 14.366], [9.678, 3.746, 9.52], [7.276, 4.984, 15.659], [1.055, 6.288, 7.638], [0.29, 7.418, 11.082], [1.867, 7.101, 13.76], [1.317, 7.613, 8.528], [8.878, 9.93, 11.364], [0.813, 2.128, 5.797], [9.887, 8.728, 11.093], [2.126, 0.716, 7.689], [0.197, 9.715, 14.616], [2.432, 3.517, 14.622], [6.137, 9.443, 6.076], [9.557, 0.855, 11.074], [1.58, 7.574, 10.117], [9.123, 9.348, 14.404], [2.2, 8.093, 17.347], [5.877, 4.855, 11.446], [5.452, 5.758, 7.198], [5.268, 10.08, 18.361], [3.242, 7.932, 6.407], [4.287, 6.706, 6.592], [8.943, 7.746, 14.52], [4.372, 2.923, 6.6], [5.309, 5.519, 8.805], [3.348, 4.796, 14.506], [8.472, 9.903, 12.967], [5.896, 1.082, 18.044], [8.99, 4.011, 16.157], [2.547, 3.403, 21.544], [4.297, 4.817, 22.03], [9.464, 5.629, 19.122], [2.375, 7.796, 19.467], [4.297, 10.064, 22.043], [6.051, 5.929, 21.749], [6.076, 6.837, 19.754], [9.546, 3.399, 21.548], [0.797, 4.815, 22.03], [5.464, 5.567, 16.273], [0.642, 4.798, 19.974], [2.547, 0.677, 21.747], [9.386, 1.931, 19.403], [4.296, 8.69, 23.515], [4.335, 8.843, 15.201], [7.793, 3.442, 23.502], [1.648, 2.222, 15.887], [7.743, 2.244, 16.452], [9.548, 2.148, 23.132], [2.546, 8.651, 21.56], [4.294, 3.445, 23.5], [0.798, 10.063, 22.043], [2.756, 8.433, 13.96], [7.504, 2.247, 19.77], [4.242, 10.238, 19.643], [2.455, 4.007, 19.329], [8.991, 8.812, 17.624], [7.799, 4.815, 22.033], [0.797, 6.249, 23.56], [2.682, 5.9, 18.668], [4.298, 1.006, 23.56], [6.044, 3.405, 21.546], [6.045, 8.652, 21.56], [4.262, 7.562, 19.851], [8.306, 10.197, 19.884], [0.798, 1.005, 23.562], [0.8, 3.444, 23.5], [0.44, 7.093, 18.832], [2.547, 7.396, 23.139], [4.511, 4.762, 19.977], [7.803, 6.249, 23.563], [9.547, 0.672, 21.752], [6.049, 0.677, 21.749], [3.838, 2.422, 19.276], [9.675, 0.855, 17.727], [8.124, 7.4, 19.571], [1.304, 9.698, 19.576], [9.548, 5.927, 21.745], [9.545, 8.648, 21.558], [4.297, 6.25, 23.559], [5.845, 3.222, 19.472], [7.796, 10.062, 22.045], [6.048, 2.153, 23.13], [7.822, 3.073, 13.671], [2.467, 0.895, 19.298], [5.404, 1.681, 15.456], [10.48, 2.765, 12.681], [2.548, 2.154, 23.129], [5.682, 3.565, 17.407], [2.546, 5.929, 21.744], [5.967, 6.32, 17.928], [9.269, 3.659, 18.295], [1.489, 6.039, 17.058], [7.798, 1.004, 23.565], [9.549, 7.395, 23.139], [0.797, 8.69, 23.515], [6.049, 7.398, 23.141], [7.7, 5.271, 9.547], [7.792, 8.689, 23.516], [1.775, 3.856, 17.392], [5.364, 1.533, 12.34], [9.918, 5.652, 17.035], [8.38, 10.461, 15.379], [8.978, 1.191, 16.31], [6.732, 1.139, 13.829], [3.327, 5.605, 15.971], [10.016, 6.216, 10.374], [6.918, 4.973, 13.302], [3.828, 0.13, 12.028], [9.472, 3.814, 13.104], [9.864, 6.498, 14.646], [0.939, 6.761, 15.085], [5.23, 9.903, 13.859], [1.253, 0.093, 13.868], [7.471, 4.995, 19.9], [0.441, 9.49, 17.291], [1.004, 2.151, 19.71], [4.552, 9.623, 17.01], [10.156, 2.342, 15.689], [2.29, 0.745, 14.748]]}, "structure_after_r2SCAN": {"cell_angstrom": [10.5, 10.5, 29.0], "elements": "O Si O O O O Si O O O Si O O O Si O O Si O Si O Si O O O Si O Si Si O Si Si O O O O Si O O O O O Si O O O O O Si Si Si Si O O O O O O O O Si O O Si Si Si O O Si O Si O O Hf O Hf Hf Hf Hf O Hf O Hf Hf O O Hf O Hf O Hf O Hf O O Hf O O O Hf O Hf O O O O O O O O O O Hf O O O O O O O O O O O Hf Hf Hf O Hf O O Hf O O O O Hf O Hf O Hf O O O O O O Be Ce O O Ce Ce Be Be O O Be O Ce O O O O", "tags": "01010000100110100100010101110100001000111101111011010101101111101001001111221122122112121211222211111221222112212122211112221221111212111222212111111111111111111111", "positions_angstrom": [[2.121, 7.28, 5.435], [6.235, 8.71, 10.156], [10.264, 1.556, 8.17], [9.515, 4.832, 14.342], [2.691, 8.242, 7.924], [8.355, 8.876, 6.99], [4.831, 10.38, 6.319], [0.05, 10.174, 6.209], [1.883, 0.68, 17.368], [6.27, 8.581, 8.558], [0.687, 0.964, 6.946], [1.33, 0.439, 12.309], [1.098, 2.3, 10.288], [10.127, 7.461, 5.806], [0.381, 1.609, 11.611], [0.096, 8.623, 8.222], [5.405, 4.219, 6.585], [6.235, 5.692, 10.111], [1.073, 3.748, 7.775], [0.381, 2.865, 8.929], [3.674, 9.359, 5.74], [9.012, 4.891, 10.35], [3.021, 3.514, 5.912], [7.459, 9.703, 10.578], [0.8, 4.905, 5.451], [6.06, 1.969, 16.728], [6.332, 8.816, 18.624], [7.989, 8.774, 18.874], [0.868, 6.426, 6.019], [8.697, 4.553, 11.9], [1.425, 3.586, 6.2], [3.498, 0.993, 8.541], [4.831, 1.484, 5.845], [4.603, 10.494, 7.911], [4.885, 9.243, 10.833], [6.742, 6.724, 6.828], [9.913, 8.779, 6.76], [4.023, 2.496, 8.143], [3.338, 0.851, 10.117], [2.719, 5.723, 13.345], [5.304, 7.162, 15.2], [0.67, 7.132, 12.578], [6.857, 8.356, 7.072], [6.448, 7.194, 10.72], [4.851, 4.399, 14.29], [9.666, 3.725, 9.508], [7.179, 4.848, 15.591], [1.055, 6.288, 7.638], [0.249, 7.384, 11.056], [1.783, 6.988, 13.728], [1.317, 7.613, 8.528], [8.852, 9.884, 11.343], [0.813, 2.128, 5.797], [9.874, 8.712, 11.015], [2.126, 0.716, 7.689], [0.159, 9.608, 14.588], [2.345, 3.375, 14.558], [6.137, 9.443, 6.076], [9.512, 0.823, 11.099], [1.558, 7.522, 10.119], [9.094, 9.219, 14.385], [2.121, 7.949, 17.283], [5.817, 4.83, 11.415], [5.452, 5.758, 7.198], [5.182, 9.947, 18.325], [3.242, 7.932, 6.407], [4.287, 6.706, 6.592], [8.904, 7.628, 14.525], [4.372, 2.923, 6.6], [5.309, 5.519, 8.805], [3.255, 4.661, 14.442], [8.46, 9.768, 12.945], [5.822, 0.941, 17.999], [8.893, 3.844, 16.093], [2.455, 3.254, 21.48], [4.206, 4.668, 21.966], [9.382, 5.488, 19.051], [2.305, 7.633, 19.415], [4.205, 9.915, 21.98], [5.96, 5.78, 21.686], [5.989, 6.679, 19.696], [9.454, 3.25, 21.484], [0.705, 4.665, 21.966], [5.371, 5.44, 16.217], [0.552, 4.656, 19.904], [2.455, 0.528, 21.684], [9.298, 1.802, 19.36], [4.204, 8.541, 23.452], [4.239, 8.763, 15.163], [7.702, 3.292, 23.439], [1.579, 2.078, 15.836], [7.658, 2.082, 16.401], [9.456, 1.999, 23.068], [2.455, 8.502, 21.496], [4.202, 3.296, 23.437], [0.706, 9.913, 21.98], [2.674, 8.313, 13.943], [7.419, 2.097, 19.737], [4.166, 10.108, 19.611], [2.378, 3.874, 19.268], [8.89, 8.669, 17.547], [7.707, 4.666, 21.97], [0.705, 6.1, 23.497], [2.589, 5.756, 18.614], [4.206, 0.857, 23.497], [5.953, 3.255, 21.482], [5.953, 8.503, 21.497], [4.184, 7.433, 19.775], [8.22, 10.034, 19.827], [0.706, 0.856, 23.498], [0.708, 3.294, 23.437], [0.344, 6.948, 18.732], [2.456, 7.247, 23.076], [4.437, 4.627, 19.919], [7.711, 6.099, 23.5], [9.455, 0.522, 21.689], [5.958, 0.528, 21.686], [3.745, 2.289, 19.203], [9.589, 0.7, 17.698], [8.038, 7.25, 19.499], [1.231, 9.544, 19.491], [9.457, 5.778, 21.682], [9.454, 8.499, 21.495], [4.206, 6.101, 23.496], [5.786, 3.097, 19.406], [7.704, 9.913, 21.982], [5.956, 2.003, 23.067], [7.797, 2.939, 13.68], [2.387, 0.768, 19.254], [5.318, 1.535, 15.402], [10.485, 2.7, 12.694], [2.456, 2.004, 23.066], [5.599, 3.42, 17.339], [2.454, 5.78, 21.681], [5.888, 6.153, 17.878], [9.162, 3.516, 18.231], [1.4, 5.88, 16.996], [7.706, 0.854, 23.502], [9.457, 7.246, 23.076], [0.706, 8.541, 23.452], [5.957, 7.249, 23.077], [7.671, 5.228, 9.554], [7.701, 8.54, 23.453], [1.704, 3.7, 17.331], [5.391, 1.466, 12.352], [9.836, 5.489, 16.962], [8.329, 10.322, 15.348], [8.912, 1.046, 16.282], [6.725, 0.963, 13.821], [3.236, 5.446, 15.917], [9.955, 6.187, 10.38], [6.846, 4.778, 13.26], [3.798, 0.115, 12.009], [9.464, 3.746, 13.085], [9.797, 6.366, 14.66], [0.866, 6.627, 15.051], [5.177, 9.785, 13.811], [1.231, -0.04, 13.835], [7.369, 4.841, 19.838], [0.371, 9.335, 17.283], [0.911, 1.995, 19.671], [4.437, 9.506, 16.986], [10.086, 2.18, 15.66], [2.278, 0.589, 14.726]]}, "run_times": ["melt and quench of 2 cells with the learned potential PET-MAD, 64 runs (164 atoms): 2,115 to 5,025 s each on 4 vCPUs (AMD EPYC, Intel Xeon).", "r²SCAN relaxation, 128 runs (164 atoms): 393 to 2,494 s each on 16 vCPUs (AMD EPYC, Intel Xeon).", "HSE06 single point, 4 runs (164 atoms): 397 to 763 s each on 16 vCPUs (AMD EPYC)."]}